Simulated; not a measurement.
{"fragment": "TiO(CH3CH(CH3)O)2", "formula": "TiC6H14O3", "face": "TiN(100)", "about": "Part of a network of reactions for the thermal atomic layer deposition of TiN on itself. The slab was cut from the crystal at rev-vdW-DF2's lattice (a = 4.230 Å), and is 6.4 Å thick, with its lowest 50% of atoms held and N and Ti outermost. In rev-vdW-DF2 it had the lowest surface energy of 6 endings with the film's own formula, of 6 low-index faces that aren't polar, each in its smallest cell. In rev-vdW-DF2's tests of this slab with Cl, CO and an adatom, a finer k-mesh than the energies' moved an energy of adsorption by up to 0.03 eV (1.4%), a wider cell (where the site was the same) by 0.010 eV (0.5%), and more held layers by 0.12 eV (6.2%), where the percentages are of those energies' mean size. Its low work function can bring the program's warning of density in the vacuum, but 7.5 Å more vacuum moved the energies of NH₃, NH₂ and Br by under 0.001 eV (0.1% of their binding). Vibrations are taken on a rigid slab, so by the reduced mass the stretch of a bond to one of its N, other than H's, can be a quarter or more too low.", "method": "Plane-wave PAW DFT. rev-vdW-DF2 made the structures and vibrations, from starts that learned potentials proposed, and r²SCAN+rVV10, optB88-vdW and RPBE are single points on those structures. optB88-vdW is close kin to rev-vdW-DF2, so their agreement shows little, and RPBE has no dispersion, so it binds large fragments too weakly. A star marks what is adsorbed. Each fragment is alone in its cell on a clean face, where a film that grows is crowded and rough. Energies are electronic, with no zero-point energy unless they say so. The slab is Ti60N60, with its lowest 60 atoms held, in a cell of 1.34 nm² by 25 Å, with a dipole correction. Its k-mesh is 2×2 shifted for structures and 2×2 shifted for energies, which are extrapolated from a Gaussian smearing of 0.2 eV. Each energy had a search for lower electronic states. rev-vdW-DF2's also tested for a magnet, and the other methods have spin only where it found one. Free molecules and solids were relaxed in rev-vdW-DF2 too, in cells and meshes of their own, and each method has one cutoff for them and the slab. Atoms count as bonded within 1.22 times the sum of their covalent radii plus 0.1 Å, and hollows of different stacking aren't told apart. Wavenumbers are with the slab held still, so by the reduced mass the stretch of a bond to one of its atoms is too low, by up to about half where that atom is much the lighter.", "search": "The learned potential PET-MAD relaxed 112 starts, which were made by docking it at random sites. It then tried 96 changes to the lowest. Another learned potential relaxed 144 more starts. DFT relaxed 4 of the proposed structures.", "known_errors": ["Against 9 binding energies of H, O and small molecules on Ru, Rh and Ir, derived from measurements, the mean absolute error was 0.33 eV (29% of the mean size) in rev-vdW-DF2, 0.49 (43%) in r²SCAN+rVV10, 0.33 (29%) in optB88-vdW and 0.29 (25%) in RPBE. In rev-vdW-DF2, all of them were too strong. RPBE's error is mostly that of NH₃ and two alkanes, which it binds too weakly or not at all. In rev-vdW-DF2, 7 differences between them of over 0.2 eV (0.61 on average) were 25% off, and 100% had the right sign. So rev-vdW-DF2 missed our pass mark (0.2 eV and 25%, with differences under 50% off and 85% right in sign). Trends between faces are barely tested. No measured case had a halogen, a precursor or a large ligand, or was on Mo or a compound.", "In all 26 whole reactions that were checked against tabulated enthalpies (of metal halides, carbonyls and RuO₄), all four methods put the way from the gaseous precursor to the film too far uphill, by a mean 1.6 to 1.9 eV a molecule (47% to 57% of the mean size). Their spread doesn't show this error, and how it's shared among the steps is unknown.", "A random 75 early fragments were searched again, about three times as hard and from another seed. In rev-vdW-DF2 that found a state over 0.1 eV lower (3% of a mean formation energy) in 6 of them, by at most 0.8 eV. The larger ones among them had had about 50 to 65 starts on PET-MAD, where later ones have 112."], "formation_energy_eV": {"reaction": "Ti(solid) + 6 CH4(g) + 3 H2O(g) → TiO(CH3CH(CH3)O)2* + 8 H2(g)", "rev-vdW-DF2": -1.68, "r²SCAN+rVV10": -1.69, "optB88-vdW": -2.23, "RPBE": 1.34, "range": "3.57 eV, 206% of their mean size (0.55 eV without RPBE)", "signs": "differ, but only by RPBE's"}, "in_rev-vdW-DF2": {"bonded": "Ti to 1 N and 4 Ti; O to 1 Ti (×3)", "bonds_to_the_slab_Å": {"Ti1–N(s)": [1.94], "Ti1–Ti(s)": [2.73, 2.95, 2.95, 3.3], "O12–Ti(s)": [2.19], "O23–Ti(s)": [2.19], "O24–Ti(s)": [2.0]}, "own_bonds_Å": {"C2–C6": 1.52, "C6–C8": 1.52, "Ti1–O12": 1.97, "C6–O12": 1.43, "C13–C17": 1.52, "C17–C19": 1.52, "Ti1–O23": 1.97, "C17–O23": 1.43, "Ti1–O24": 1.74}, "bader_charge_e": -0.54, "bader_charges_e": {"Ti1": 1.88, "C2": 0.03, "C6": 0.52, "C8": 0.0, "O12": -1.18, "C13": 0.03, "C17": 0.52, "C19": 0.0, "O23": -1.18, "O24": -1.05}, "work_function_eV": {"clean": 3.18, "with_it": 2.85}, "d_band_centre_of_the_bonded_atoms_when_clean_eV": 0.79, "largest_move_of_a_slab_atom_Å": 0.19, "wavenumbers_cm-1": "23 33 47 57 67 78 134 140 159 161 165 199 226 230 251 257 276 281 333 342 383 404 430 497 500 524 549 765 820 822 889 891 910 911 936 944 1093 1100 1116 1117 1144 1147 1295 1297 1302 1303 1333 1335 1350 1353 1418 1420 1428 1432 1437 1440 1454 1460 2839 2840 2919 2921 2927 2927 2990 2990 2991 2993 3006 3007 3011 3012", "poses_and_their_eV_above_it_on_the_structures_mesh": [["Ti to 1 N and 4 Ti; O to 1 Ti (×3)", 0.0], ["Ti to 1 N and 4 Ti; O to 1 Ti (×2)", 0.15]], "structure_Å": "Ti1 0.00 0.00 1.96; C2 3.04 2.63 3.40; H3 3.51 1.70 3.76; H4 3.54 2.95 2.48; H5 3.19 3.42 4.16; C6 1.55 2.39 3.15; H7 1.10 3.33 2.75; C8 0.80 2.00 4.42; H9 0.90 2.79 5.19; H10 -0.27 1.86 4.21; H11 1.22 1.07 4.84; O12 1.39 1.37 2.16; C13 -0.90 -3.91 3.40; H14 0.14 -3.90 3.76; H15 -1.53 -4.41 4.16; H16 -0.95 -4.51 2.48; C17 -1.39 -2.49 3.15; H18 -2.42 -2.53 2.74; C19 -1.40 -1.65 4.42; H20 -1.78 -0.64 4.20; H21 -0.39 -1.58 4.84; H22 -2.05 -2.10 5.18; O23 -0.56 -1.88 2.16; O24 -1.49 0.89 1.99; Ti(s) -0.81 -2.05 -0.01; Ti(s) 2.17 -1.30 -0.15; Ti(s) -1.63 0.98 0.00; Ti(s) 1.42 1.68 -0.01; N(s) 0.28 -0.17 0.05"}, "run_times": ["a search for a fragment's poses with the learned potential PET-MAD (144 atoms): 1,157 s on 16 vCPUs (AMD EPYC).", "relaxations with a learned potential, and not DFT (144 atoms): 37 s on one shared H100.", "rev-vdW-DF2 relaxation of a slab, 5 runs (120 to 144 atoms): 53 to 561 s each on 16 vCPUs (AMD EPYC, Intel Xeon).", "rev-vdW-DF2 single point on a slab, with a search for lower electronic states, 3 runs (120 to 144 atoms): 85 to 949 s each on 16 vCPUs (AMD EPYC, Intel Xeon).", "r²SCAN+rVV10 single point on a slab, with a search for lower electronic states, 2 runs (120 to 144 atoms): 174 to 297 s each on 16 vCPUs (AMD EPYC, Intel Xeon).", "optB88-vdW single point on a slab, with a search for lower electronic states, 2 runs (120 to 144 atoms): 63 to 64 s each on 16 vCPUs (AMD EPYC).", "RPBE single point on a slab, with a search for lower electronic states, 2 runs (120 to 144 atoms): 45 to 84 s each on 16 vCPUs (Intel Xeon).", "rev-vdW-DF2 force constants of an adsorbate by finite differences in the DFT code, 4 runs (144 atoms): 702 to 1,014 s each on 16 vCPUs (AMD EPYC, Intel Xeon)."]}